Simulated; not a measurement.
{"formula": "C16H39NaO6Si3", "space_group": "R3", "property": "band gap", "method": {"name": "HSE06, without phonons or spin–orbit coupling, but for the values that name the coupling", "program": "dft", "known_error": "In our tests on crystals of molecules or rare-gas atoms, HSE06's gap was 2 to 4.6 eV narrower than our G₀W₀'s and 3.8 narrower than one measured band gap, though 0.3 above one edge of absorption."}, "notes": ["Coordinates of k are in the reciprocal axes of the conventional cell."], "values": {"band_gap_eV": 4.8, "gap_type": "indirect", "valence_top_at": "zone-boundary point k = (0, 1, 0.5)", "conduction_bottom_at": "Γ", "least_direct_gap_eV": 4.84, "least_direct_gap_at": "Γ", "band_gap_with_spin_orbit_eV": 4.8}, "structure": {"cell": {"a": 14.822, "c": 8.862}, "sites": [["Na", "3a", 0, 0, -0.003], ["H", "9b", 0.0001, 0.7584, 0.9989], ["H", "9b", -0.0424, 0.7323, 0.6072], ["H", "9b", 0.0412, 0.2308, 0.327], ["H", "9b", 0.0182, 0.4942, 0.7858], ["H", "9b", 0.0343, 0.2389, -0.0016], ["H", "9b", 0.0255, 0.5655, 0.5331], ["H", "9b", 0.0436, 0.4328, 0.3895], ["H", "9b", 0.0856, 0.7916, 0.5351], ["H", "9b", 0.1031, 0.009, 0.3481], ["H", "9b", 0.1145, 0.4299, 0.2331], ["H", "9b", 0.1602, 0.4295, 0.4174], ["H", "9b", 0.1533, 0.6748, 0.1112], ["H", "9b", 0.1929, 0.4551, 0.8889], ["Si", "9b", 0.0582, 0.9222, 0.677], ["C", "3a", 0, 0, 0.635], ["C", "9b", 0.0056, 0.2107, 0.68], ["C", "9b", 0.0194, 0.8034, 0.5552], ["C", "9b", 0.0632, 0.8246, 0.9393], ["C", "9b", 0.0907, 0.5265, 0.7206], ["C", "9b", 0.1516, -0.004, 0.2684], ["O", "9b", 0.0208, 0.8758, 0.8558], ["O", "9b", 0.0697, 0.1556, 0.152]], "relaxed_in": "r²SCAN+rVV10", "starting_structure": "a measured one from the Crystallography Open Database"}, "ground_state": {"method": "r²SCAN+rVV10", "program": "dft", "energy_above_hull_meV_per_atom": 253, "band_gap_eV": 3.94, "magnetic_order": "none"}, "notes_on_the_results": {"notes": ["Spin–orbit coupling doesn't change the gap in r²SCAN on this structure, and so is taken not to change HSE06's.", "The remaining notes are on the crystal's structure and ground state.", "Its volume ends 9% smaller than in the measured structure from which it began. The calculation leaves out thermal and zero-point expansion."]}, "run_times": {"this_property": ["HSE06 single point with band energies (65 atoms, 3×3×3 k-mesh, bands at 4 k-points): 51 s on 16 vCPUs (AMD EPYC).", "r²SCAN single point, 2 runs (65 atoms): 5 s (3×3×3 k-mesh) and 15 s (80 k-points) on 16 vCPUs (AMD EPYC).", "r²SCAN single point with band energies, 2 runs (65 atoms, 3×3×3 k-mesh): 18 s (bands at 48 k-points) and 22 s (bands at 44 k-points) on 16 vCPUs (AMD EPYC).", "r²SCAN+SOC single point with band energies (65 atoms, 3×3×3 k-mesh, with a search for the band edges over many further k-points): 77 s on 16 vCPUs (Intel Xeon).", "Together these used 50 vCPU-minutes.", "Of these, the runs added for a study of the band edges with spin–orbit coupling (methods run: r²SCAN, r²SCAN+SOC) used 37 vCPU-minutes.", "A calculation may also rest on runs that weren't added for it."]}}